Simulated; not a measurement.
{"formula": "CuPO3F", "space_group": "P-1", "property": "orbital make-up of the electronic states", "method": {"name": "r²SCAN, with Löwdin's projections of the states", "program": "our DFT code", "known_error": "In our tests on 61 crystals, our DFT code and VASP agreed within 0.05 eV on a centre and 1 point on a share nine times in ten, but another choice of orbitals often changes a share by 10 to 60% of itself, and typically moves a centre by 0.1 eV, or by 0.3 for an early metal's d and 0.7 for a metal's p."}, "notes": ["Our DFT code projects the states on free atoms' orbitals, made orthogonal by Löwdin's method, and our own script averages over energy, so counts and shares are approximate.", "A shell's centre is the mean energy of the middle 80% of its filled states, over all its element's atoms, and its marks are the means around their 10% and 90% points. Its count includes its share of the bonds, so a formally empty shell has one too.", "What a shell has below the lowest energy that is counted, as in the 2s bands of N, O and F, is left out, so its count can be short.", "Energies are from the valence-band top, and states are counted down to −12 eV. A shell may have gaps between its marks, so its centre is a mean and needn't be a level. Weight in a distant band can pull a mark far out, and the centre too.", "The shares of the highest filled and the lowest empty state are means over any states that are degenerate with them. Those within 0.3 eV can differ, since a flatter band nearby can outweigh that state.", "The rest of the states lies in shells that aren't named, such as most elements' outer s, or in no orbital, as between the atoms. Most metals' empty p shells aren't projected on, so their neighbours' counts and shares take in part of that weight.", "The remaining notes are on the crystal's structure and ground state.", "r²SCAN can choose the wrong magnetic order, or give one to a crystal that really has none."], "caution": "The crystal's structure or ground state is in some doubt; see the notes after the results.", "values": {"filled_shells": {"Cu 3d": {"electrons_per_atom": 9.2, "centre_eV": -1.85, "lower_mark_eV": -4.6, "upper_mark_eV": -0.5}, "P 3p": {"electrons_per_atom": 1.0, "centre_eV": -6.02, "lower_mark_eV": -7.7, "upper_mark_eV": -2.2}, "O 2p": {"electrons_per_atom": 5.1, "centre_eV": -3.65, "lower_mark_eV": -7.3, "upper_mark_eV": -0.8}, "F 2p": {"electrons_per_atom": 5.5, "centre_eV": -5.54, "lower_mark_eV": -8.4, "upper_mark_eV": -3.4}}, "shares_within_0.3_eV_of_the_valence_band_top_percent": {"Cu 3d": 51, "O 2p": 44, "F 2p": 1, "P 3p": 1, "the rest": 3}, "shares_within_0.3_eV_of_the_conduction_band_bottom_percent": {"Cu 3d": 69, "O 2p": 23, "P 3p": 1, "F 2p": 1, "the rest": 6}, "shares_of_the_highest_filled_state_percent": {"O 2p": 53, "Cu 3d": 42, "F 2p": 1, "P 3p": 1, "the rest": 3}, "shares_of_the_lowest_empty_state_percent": {"Cu 3d": 70, "O 2p": 21, "P 3p": 2, "F 2p": 1, "the rest": 6}}, "structure": {"cell": {"a": 6.141, "b": 9.311, "c": 9.939, "alpha": 62.41, "beta": 73.97, "gamma": 73.97}, "sites": [["Cu", "2i", 0.0047, 0.391, 0.189], ["Cu", "2i", 0.2164, 0.9137, 0.7206], ["Cu", "2i", 0.4384, 0.8418, 0.9895], ["P", "2i", 0.0767, 0.2151, 0.948], ["P", "2i", 0.2729, 0.0269, 0.358], ["P", "2i", 0.45, 0.4601, 0.2367], ["O", "2i", 0.0729, 0.1432, 0.2734], ["O", "2i", 0.0709, 0.3808, 0.9391], ["O", "2i", 0.1366, 0.8606, 0.9453], ["O", "2i", 0.2621, 0.0383, 0.5045], ["O", "2i", 0.2969, 0.0967, 0.9942], ["O", "2i", 0.3076, 0.6428, 0.7604], ["O", "2i", 0.3152, 0.3988, 0.1729], ["O", "2i", 0.4359, 0.6431, 0.1722], ["O", "2i", 0.4956, 0.9501, 0.7511], ["F", "2i", 0.0635, 0.2327, 0.7877], ["F", "2i", 0.2387, 0.8536, 0.3931], ["F", "2i", 0.3401, 0.4104, 0.4103]], "relaxed_in": "r²SCAN", "starting_structure": "a calculated one from the Materials Cloud three-dimensional crystals database, as copied in the data set Massive Atomic Diversity"}, "ground_state": {"method": "r²SCAN", "program": "our DFT code", "energy_above_hull_meV_per_atom": 0, "magnetic_order": "antiferromagnetic"}, "notes_on_the_results": {"notes": ["The remaining notes are on the crystal's structure and ground state.", "Without a U, the gap in r²SCAN of a compound with moments on an open d shell can be several times too narrow."]}, "run_times": {"this_property": ["Our DFT code, r²SCAN single point with density of states (72 atoms, 3×3×3 k-mesh, 294-point k-mesh for the density of states, spin-polarised): 15 min on 16 vCPUs (AMD EPYC)."]}}